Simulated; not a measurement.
{"formula": "C12H22Br2", "space_group": "C2/c", "property": "Bader charges", "method": {"name": "r²SCAN+rVV10, with Bader's analysis of the density", "program": "our DFT code", "known_error": "In our tests on over 100 crystals, our DFT code's and VASP's mean charges of an element differed by 0.01 e in the median, and by about 0.3 e at most, in perchlorates, where our DFT code's match a calculation with all the electrons."}, "notes": ["Sites are numbered by element in the order of the structure's list, and are given only where an element's atoms differ by 0.05 e or more.", "A Bader charge is not an oxidation state: in a salt it's usually smaller, and in an alloy it also counts how the atoms share the space.", "Our own script averages the atoms' charges, and gives any maximum of the density on a bond between two like atoms of a non-metal or metalloid to those atoms.", "The remaining notes are on the crystal's structure and ground state.", "In a crystal of molecules, the gap in r²SCAN+rVV10 was typically 35 to 45% narrower than by G₀W₀ in our tests."], "values": {"mean_charges_e": {"C": -0.01, "H": 0.02, "Br": -0.2}, "charges_of_unlike_sites_e": {"C1": -0.03, "C2": -0.02, "C3": -0.04, "C4": 0.08, "C5": -0.01, "C6": -0.02, "H1": 0.02, "H2": 0.01, "H3": 0.01, "H4": 0.03, "H5": 0.01, "H6": 0.09, "H7": 0.07, "H8": 0.02, "H9": -0.01, "H10": -0.01, "H11": 0.01}, "mean_basin_volumes_Å3": {"C": 8.6, "H": 6.1, "Br": 34.9}}, "structure": {"cell": {"a": 15.582, "b": 7.186, "c": 10.995, "beta": 93.26}, "sites": [["C", "8f", 0.0866, 0.1361, 0.1497], ["C", "8f", 0.143, 0.0709, 0.4949], ["C", "8f", 0.1555, 0.4169, 0.0138], ["C", "8f", 0.1695, 0.0804, 0.0888], ["C", "8f", 0.2105, 0.2488, 0.0239], ["C", "8f", 0.2274, -0.0041, 0.1931], ["H", "8f", 0.0379, 0.1955, 0.0861], ["H", "8f", 0.0595, 0.0102, 0.1878], ["H", "8f", 0.099, 0.2338, 0.2249], ["H", "8f", 0.0975, 0.0154, 0.425], ["H", "8f", 0.1114, 0.1851, 0.5407], ["H", "8f", 0.1171, 0.441, 0.0915], ["H", "8f", 0.1887, 0.4574, 0.4913], ["H", "8f", 0.1878, 0.093, 0.7478], ["H", "8f", 0.1975, 0.1272, 0.4488], ["H", "8f", 0.22, 0.4106, 0.3362], ["H", "8f", 0.2447, 0.3956, 0.7475], ["Br", "8f", 0.0646, 0.3936, 0.8762]], "relaxed_in": "r²SCAN+rVV10", "starting_structure": "a measured one from the Crystallography Open Database"}, "ground_state": {"method": "r²SCAN+rVV10", "program": "our DFT code", "energy_above_hull_meV_per_atom": 82, "magnetic_order": "none"}, "notes_on_the_results": {"notes": ["The remaining notes are on the crystal's structure and ground state.", "Its volume ends 5% smaller than in the measured structure from which it began. The calculation leaves out thermal and zero-point expansion."]}, "run_times": {"this_property": ["Our DFT code, r²SCAN+rVV10 single point with Bader charges (72 atoms, 72 k-points): 35 s on 16 vCPUs (AMD EPYC)."]}}